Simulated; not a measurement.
{"subject": "Diffusion of one Mo adatom on Pt(111) with a quarter monolayer of S", "series": ["Adatoms on Pt(111) with a quarter monolayer of S, in which the adatom changes", "Mo adatoms on Pt(111), with a quarter monolayer of an adsorbate, in which the adsorbate changes"], "substrate": "The cell has Pt₆₄S₄ and one adatom, in 11.10 × 11.10 Å at 60°, and is 23.9 Å high. It was cut from the fcc crystal (a = 3.926 Å in r²SCAN+rVV10), with close-packed rows along x, and its lowest 32 atoms are held. The added element's arrangement is a chosen model, p(2×2) and begun in the fcc hollows, and wasn't compared with others, such as mixed, clustered or misfitted ones. The clean slab was relaxed in each semilocal method, also from one random shake, which found nothing lower by over 0.02 eV. No other reconstruction was tried, whatever the real face does.", "method": {"r²SCAN+rVV10": "Plane-wave PAW in the DFT code, with a cutoff of 570 eV (the middle of a smooth one), 3 × 3 k-points centred on Γ, Gaussian smearing of 0.15 eV extrapolated to zero, and a dipole correction. Spin is collinear, with a free moment. Each site and saddle is converged to 0.03 eV/Å on DFT's own forces, and each saddle's DFT curvature along its path is negative or nearly zero, unless a doubt says otherwise. Forces had an SCF tolerance of 1e-6 eV an atom, which is looser than the default. Each energy had the default, and the program's search for lower electronic states.", "PBEsol": "Converged in the same way at its own lattice constant (-0.2%), with a cutoff of 420 eV. Its points began at r²SCAN+rVV10's, and it had no search of its own for other sites or paths.", "RPBE": "Converged in the same way at its own lattice constant (+1.7%), with a cutoff of 420 eV. Its points began at r²SCAN+rVV10's, and it had no search of its own for other sites or paths.", "search": "The learned potential PET-MAD-S v1.6.0 and then PET-OMAD-S v1.0.0, corrected to this case's 73 r²SCAN+rVV10 points, proposed the structures. From 11 unlike places it found 12 sites and traced 33 paths between sites. Exchange with the surface's atoms isn't covered. Every energy here is DFT's, but which sites a saddle joins, and the stability of each point in other directions, rest on that corrected potential.", "left_out": "The energies have no zero-point or thermal part, and no spin–orbit coupling. The cell is neutral, and the surface has no defects but those named."}, "known_errors": ["No measurement on a strained, capped, alloyed or partly covered metal was compared. Against 87 measured barriers on flat faces, mostly of metals, r²SCAN+rVV10's median error is 26% (0.08 eV), more often too high than too low, which misses our mark of 20%. Between cases that share an adatom or a substrate and differ by over 0.1 eV, it has the right order in 169 of 186 pairs, with a mean error of 47% of the mean difference. The measurements have errors too, and those of different laboratories sometimes differ severalfold. On the 67 that all three have, the median errors are 25% in r²SCAN+rVV10, 26% in PBEsol and 19% in RPBE.", "Against 26 measured adsorption energies of metal atoms, nearly all on metals, r²SCAN+rVV10's median error is 26% (0.53 eV; always guessing the measured median gives 15%), and it binds too strongly in 21. That misses our mark of 10%.", "A harder search from other starts, begun on another potential, was made for 24 random cases of this sort. It changed none of 31 barriers by over 0.03 eV, and 2 more had a value in only one of the searches. Rearranged structures are only met by chance, and it met one over 0.1 eV below the usual search's lowest in 1 of those cases. In one its lowest site was 1.6 eV (20%) higher.", "In 15 random cases on flat metals, two more layers with a finer k-mesh and more vacuum changed barriers by a mean of 0.01 eV (2% of their mean size) and at most 0.03 eV, and adsorption energies by a mean of 0.04 eV (1% or less of their mean size) and at most 0.14 eV. In 1 case the larger cell gave no barrier. In one more the two cells' lowest sites were unlike structures, 2.8 eV apart.", "In 11 random cases on flat metals, a wider cell changed barriers by a mean of 0.01 eV (3% of their mean size) and at most 0.07 eV, and adsorption energies by a mean of 0.04 eV (1% of their mean size) and at most 0.11 eV. In one more the two cells' lowest sites were unlike structures, 1.1 eV apart."], "meanings": "An adsorption energy is from the clean slab and the free atom, and is negative where the atom binds. A barrier for hopping is the highest saddle on the lowest route that was found from the adatom's lowest site to a copy of it, less that site's energy. A structure counts as rearranged, and not as a site, if an atom of the slab has left its place, or if the adatom lies over 2 Å below where it would touch the slab from above (by covalent radii). The capping S isn't counted in that height, so a site may lie between the caps or under them. At a site the S may have moved to the next hollow, but not off the slab.", "doubts": ["Some of these results are doubtful; see the notes after them."], "energies_eV": {"barrier for hopping, in the easiest direction": {"r²SCAN+rVV10": 0.584, "PBEsol": 0.608, "RPBE": 0.47}, "adsorption energy": {"r²SCAN+rVV10": -4.135, "PBEsol": -5.078, "RPBE": -4.0}, "adsorption energy in the rearranged structure": {"r²SCAN+rVV10": -4.198}}, "agreement_between_methods": ["The barrier for hopping spans 0.138 eV among these 3 methods, or 25% of their mean size.", "The adsorption energy spans 1.078 eV among these 3 methods, or 24% of their mean size.", "They agree on the sign of each energy that more than one of them gives."], "rates_per_second": {"about": "At 25, 100, 250 and 400 °C, for crossing one copy of that saddle from the site that its barrier counts from, by transition-state theory with no tunnelling or recrossing. The prefactors haven't been checked against measurements, and an error of 0.1 eV in a barrier changes a rate 49-fold at 25 °C and 5.6-fold at 400 °C.", "hopping, in the easiest direction": {"prefactor": "6.2e12, 7.8e12, 1.1e13, 1.4e13 (assumed to be kT/h, so these rates may be tenfold off or more)", "r²SCAN+rVV10": "8.3e2, 1.0e5, 2.6e7, 6.0e8", "PBEsol": "3.3e2, 4.8e4, 1.5e7, 3.9e8", "RPBE": "7.1e4, 3.5e6, 3.2e8, 4.2e9", "fastest_over_slowest": "2.2e2, 73, 21, 11"}}, "routes_in_r²SCAN+rVV10": {"barrier for hopping, in the easiest direction": "Routes of this height span the whole plane. On the corrected potential one of them has 8 moves, of 0.2, 1.4, 1.3, 1.4, 0.2, 0.2, 0.7 and 0.2 Å, and advances by (-2.8, 4.8) Å. A move of under 0.3 Å is the surface's own rearrangement, such as a dimer's flip. At its highest saddle it is mostly the surface's atoms that move."}, "sites_and_saddles_in_r²SCAN+rVV10": {"lowest site": {"nearest_neighbours_A": "1 S at 2.22, 1 Pt at 2.35, 1 S at 2.36, 1 Pt at 2.42", "height_over_the_clean_slab's_outermost_atom_A": 0.17, "most_displaced_atom_of_the_slab": "S, by 1.81 Å, with its neighbours 1 Mo at 2.22, 1 Pt at 2.37 Å", "adatom's_Bader_charge_e": 1.34, "adatom's_Hirshfeld_moment_muB": 0.0, "change_in_the_work_function_eV": 0.02, "atoms_around_the_adatom_A": "Mo 0.00 0.00 0.00; S 1.77 1.07 0.81; Pt 0.83 -1.10 -1.90; S -1.27 -1.97 0.28; Pt -0.74 1.54 -1.71; Pt -2.14 -1.00 -1.64; Pt 2.06 1.47 -1.50; Pt -0.71 -3.38 -1.58; Pt 3.52 -0.95 -1.72; Pt -3.42 1.38 -1.73; Pt 0.73 0.60 -4.04"}, "saddle of the hop": {"energy_over_the_lowest_site_eV": 0.584, "nearest_neighbours_A": "1 S at 2.13, 2 Pt at 2.36, 1 Pt at 2.71", "height_over_the_clean_slab's_outermost_atom_A": 0.19, "most_displaced_atom_of_the_slab": "S, by 2.07 Å, with its neighbours 1 Mo at 2.13 Å", "adatom's_Bader_charge_e": 1.3, "adatom's_Hirshfeld_moment_muB": 0.0, "change_in_the_work_function_eV": -0.01, "adatom's_rough_share_of_the_motion_along_the_path": 0.17, "atoms_around_the_adatom_A": "Mo 0.00 0.00 0.00; S 0.07 -1.72 1.25; Pt -1.61 0.12 -1.72; Pt 1.52 0.18 -1.80; Pt -0.08 -2.17 -1.62; Pt -0.11 2.45 -1.61; S 1.38 3.39 -0.18; Pt 2.71 -2.27 -1.73; Pt -2.81 -2.25 -1.81; Pt 0.00 -0.63 -4.03; Pt -2.78 2.54 -1.72; Pt 2.83 2.59 -1.71"}, "other site 1": {"energy_over_the_lowest_site_eV": 0.037, "nearest_neighbours_A": "2 S at 2.30, 1 S at 2.31, 1 Pt at 2.32", "height_over_the_clean_slab's_outermost_atom_A": 0.31, "most_displaced_atom_of_the_slab": "S, by 1.02 Å, with its neighbours 1 Mo at 2.31, 2 Pt at 2.35 Å", "adatom's_Bader_charge_e": 1.34, "adatom's_Hirshfeld_moment_muB": 0.0, "change_in_the_work_function_eV": -0.11, "atoms_around_the_adatom_A": "Mo 0.00 0.00 0.00; S -1.99 -1.15 0.16; S 1.99 -1.15 0.16; S 0.00 2.30 0.16; Pt 0.00 0.00 -2.32; Pt -1.41 -2.42 -1.73; Pt 1.42 -2.42 -1.73; Pt -2.81 -0.01 -1.73; Pt -1.39 2.44 -1.73; Pt 2.81 -0.01 -1.73; Pt 1.39 2.44 -1.73"}, "rearranged structure": {"energy_over_the_lowest_site_eV": -0.062, "nearest_neighbours_A": "1 S at 2.20, 1 Pt at 2.35, 1 S at 2.38, 1 Pt at 2.41", "height_over_the_clean_slab's_outermost_atom_A": 0.13, "most_displaced_atom_of_the_slab": "S, by 2.14 Å, with its neighbours 1 Mo at 2.20, 1 Pt at 2.37 Å", "adatom's_Bader_charge_e": 1.33, "adatom's_Hirshfeld_moment_muB": 0.0, "change_in_the_work_function_eV": 0.0, "atoms_around_the_adatom_A": "Mo 0.00 0.00 0.00; S -0.03 2.03 0.85; Pt 1.42 0.07 -1.87; S 1.10 -2.09 0.28; Pt -1.66 -0.01 -1.74; Pt -0.20 2.49 -1.47; Pt -0.22 -2.45 -1.60; Pt 2.58 -2.40 -1.55; Pt 2.57 2.44 -1.72; Pt -0.15 -0.81 -3.99; Pt -2.95 -2.44 -1.67; Pt -2.90 2.45 -1.73"}}, "clean_surface": {"work_function_eV": {"r²SCAN+rVV10": 5.18, "PBEsol": 5.07, "RPBE": 4.98}}, "free_atom": {"moment_muB": {"r²SCAN+rVV10": 6.0, "PBEsol": 6.0, "RPBE": 6.0}}, "notes_on_the_results": {"doubts": ["r²SCAN+rVV10 converged on a lower saddle than the one given, which the search's last paths don't include, so it may have missed a lower route.", "The search met a structure in which the atom has gone beneath the surface, or displaced or reacted with its atoms, and which is 0.06 eV lower in r²SCAN+rVV10. So any barriers are those of a metastable adatom, and the barrier to that structure, which wasn't calculated, may be lower.", "At the saddle of the hop one Pt–S bond has gone from 2.25 to 2.91 Å, with that S 2.13 Å from the adatom. So that barrier is of a move that breaks or stretches such a bond, and only the corrected potential says that it's remade afterwards.", "For the clean slab, the program warned in r²SCAN+rVV10 that it couldn't rule out a lower magnetic state.", "For the lowest site, saddle of the hop, other site 1 and rearranged structure, the program warned in r²SCAN+rVV10 that it couldn't confirm the electronic state as the lowest."]}, "run_times": ["r²SCAN+rVV10 relaxation of a bulk metal in the DFT code (1 atoms): 10 s on 8 vCPUs (AMD EPYC).", "r²SCAN+rVV10 relaxation of a clean slab (68 atoms): 1,325 s on 16 vCPUs (AMD EPYC).", "search for sites and paths on the learned potential PET-MAD-S v1.6.0 (69 atoms): 798 s on 8 vCPUs (AMD EPYC).", "r²SCAN+rVV10 single points that steer the search in the DFT code, 19 runs (69 atoms): 17 to 42 s each on one H100.", "search for sites and paths on the learned potential PET-OMAD-S v1.0.0, corrected to the DFT points so far (69 atoms): 460 s on 8 vCPUs (AMD EPYC).", "search for sites and paths on the learned potential PET-OMAD-S v1.0.0, corrected to the DFT points so far, 5 runs (69 atoms): 380 to 942 s each on 16 vCPUs (AMD EPYC).", "r²SCAN+rVV10 points that settle a minimum, and its search for lower states, in the DFT code, 4 runs (69 atoms): 88 to 117 s each on one H100.", "r²SCAN+rVV10 points that settle a saddle, and its search for lower states, in the DFT code, 6 runs (69 atoms): 77 to 275 s each on one H100.", "r²SCAN+rVV10 single point of a clean slab, with the search for lower states, in the DFT code (68 atoms): 2,494 s on 16 vCPUs (AMD EPYC 9755).", "r²SCAN+rVV10 states of a free atom in the DFT code (1 atoms): 34 s on 8 vCPUs (AMD EPYC).", "PBEsol relaxation of a bulk metal in the DFT code (1 atoms): 7 s on 8 vCPUs (AMD EPYC).", "PBEsol relaxation of a clean slab, 2 runs (68 atoms): 37 to 394 s each on 16 vCPUs (AMD EPYC 9755, Intel Xeon).", "PBEsol single point of a clean slab, with the search for lower states, in the DFT code (68 atoms): 410 s on 16 vCPUs (Intel Xeon 6975P-C).", "PBEsol states of a free atom in the DFT code (1 atoms): 10 s on 8 vCPUs (AMD EPYC).", "PBEsol points that settle a minimum, and its search for lower states, in the DFT code, 2 runs (69 atoms): 29 to 41 s each on one H100.", "PBEsol points that settle a saddle, and its search for lower states, in the DFT code, 3 runs (69 atoms): 37 to 44 s each on one H100.", "RPBE relaxation of a bulk metal in the DFT code (1 atoms): 8 s on 8 vCPUs (AMD EPYC).", "RPBE relaxation of a clean slab, 2 runs (68 atoms): 51 to 275 s each on 16 vCPUs (AMD EPYC, AMD EPYC 9755).", "RPBE single point of a clean slab, with the search for lower states, in the DFT code (68 atoms): 532 s on 16 vCPUs (AMD EPYC 9755).", "RPBE states of a free atom in the DFT code (1 atoms): 9 s on 8 vCPUs (AMD EPYC).", "RPBE points that settle a minimum, and its search for lower states, in the DFT code, 2 runs (69 atoms): 37 to 44 s each on one H100.", "RPBE points that settle a saddle, and its search for lower states, in the DFT code, 3 runs (69 atoms): 43 to 49 s each on one H100."]}